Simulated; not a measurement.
{"formula": "Sr2AlRuO6", "space_group": "Fm-3m", "property": "band gap", "method": {"name": "HSE06, without phonons or spin–orbit coupling", "program": "dft", "known_error": "In our one test on a magnet of a 4d or 5d metal HSE06's gap was about 2 eV wider than the measured one, and in 44 magnetic insulators of 3d metals it missed by 0.7 eV on average."}, "notes": ["Whether the gap is direct is judged in the zone of the magnetic cell, which is twice as large as the crystal's primitive cell and folds its bands.", "The remaining notes are on the crystal's structure and ground state.", "r²SCAN can choose the wrong magnetic order, or give one to a crystal that really has none."], "caution": "Some of these results are doubtful; see the notes after them.", "structure": {"cell": {"a": 7.695}, "sites": [["Sr", "8c", 0.25, 0.25, 0.25], ["Al", "4a", 0, 0, 0], ["Ru", "4b", 0.5, 0.5, 0.5], ["O", "24e", 0.2471, 0, 0]], "relaxed_in": "r²SCAN", "starting_structure": "a calculated one from the Alexandria database"}, "values": {"band_gap_eV": 1.87, "gap_type": "indirect", "least_direct_gap_eV": 2.1}, "ground_state": {"method": "r²SCAN", "program": "dft", "energy_above_hull_meV_per_atom": 0, "band_gap_eV": 0.6, "magnetic_order": "antiferromagnetic"}, "notes_on_the_results": {"notes": ["HSE06 can hold up moments and open a false gap in a compound of a 4d or 5d metal that is really a metal, as many ruthenates and molybdates are.", "The remaining notes are on the crystal's structure and ground state.", "The ground state leaves out spin–orbit coupling, which is strong on Ru, and can change or remove the moments, and with them the order and any gap."]}, "run_times": {"this_property": ["HSE06 single point with band energies (20 atoms, 32 k-points, bands at 2 k-points, spin-polarised): 26 s on 16 vCPUs (AMD EPYC)."]}}